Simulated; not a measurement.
{"formula": "FePaV2O6", "space_group": "P1", "property": "relaxed structure and formation energy", "method": {"name": "r²SCAN+U (U = 2.5 eV on Fe and 1 eV on V)", "program": "dft", "known_error": "On oxides and halides with a U in our tests, it missed measured formation enthalpies by 0.03 eV per atom and volumes by 1% on average."}, "notes": ["A learned potential took the relaxation's first steps, and DFT finished it. No distortion of lower symmetry was looked for, except any that an order of spins or orbitals brings, so the crystal may be unstable against one.", "The values with spin–orbit coupling rest on a further run, with no atom moved and the spins started along c. All the others leave it out. With Pa to Cm we haven't tested the coupling's effect on the formation energy against measurement, and it can differ much between functionals and between programs.", "The hull is built from a list of measured and predicted phases of these elements, in the same method. Most of those were relaxed by a learned potential and then loosely by DFT, which in a few left the potential's cell as it was.", "The energies of the metals with a U, and of O₂, F₂ and Cl₂, each have a shift that is fitted to measured formation enthalpies.", "A label such as V1 counts that element's sites, in the structure's order.", "The formation energy is relative to Fe's fitted energy, tetragonal Pa, V's fitted energy and O₂'s fitted energy.", "Our list of phases has no other structure of this formula, so none was compared.", "Few compounds of Pa have been made, so a missing competing phase is likelier than usual.", "Protactinium has no stable isotope, so this crystal is radioactive.", "Its gap is called direct or indirect in the zone of the magnetic cell, which is twice as large as the crystal's primitive cell and folds its bands.", "In our tests on oxides, the gap in r²SCAN with a U missed measured ones by 0.5 eV on average, and was about as often too wide as too narrow.", "r²SCAN+U can choose the wrong magnetic order, or give one to a crystal that really has none."], "caution": "Some of these results are doubtful; see the notes after them.", "values": {"formation_energy_eV_per_atom": -2.686, "energy_above_hull_meV_per_atom": 132, "band_gap_eV": 0.76, "gap_is_direct": false, "least_direct_gap_eV": 0.81, "density_g_per_cm3": 6.86, "volume_Å3_per_atom": 11.73, "magnetic_order": "antiferromagnetic", "kind_of_order_is_decided_in_this_method": true, "net_moment_μB_per_formula_unit": 0.0, "formation_energy_with_spin_orbit_eV_per_atom": -2.695, "band_gap_with_spin_orbit_eV": 0.72, "dimensions_of_bonding": 3, "is_polar": true, "nearest_neighbours_Å": {"V–O": 1.97, "Fe–O": 2.04, "Pa–O": 2.13}, "neighbours": {"Fe": "6 O at 2.04 to 2.28 Å [FeO₆ octahedron, uneven bonds, angles 74 to 109°]", "Pa": "6 O at 2.13 to 2.29 Å [PaO₆ octahedron, angles 77 to 110°]", "V1": "6 O at 1.97 to 2.10 Å [VO₆ octahedron, angles 81 to 101°]", "V2": "6 O at 2.06 to 2.17 Å [VO₆ octahedron, angles 83 to 100°]", "O1, O2, O3, O4, O5 and O6": "2 V at 1.97 to 2.17 Å, 1 Pa at 2.13 to 2.29 Å and 1 Fe at 2.04 to 2.28 Å"}, "shortest_distances_of_other_pairs_Å": {"Fe–V": 2.91, "Pa–V": 2.93, "Fe–Pa": 3.83, "V–V": 3.84}, "lowest_mixture_of_other_formulas": [{"formula": "PaVO4", "space_group": "P2/c", "share_of_atoms": 0.6, "formation_energy_eV_per_atom": -3.384, "structure_is_from": "our own calculations"}, {"formula": "FeV2O4", "space_group": "Fddd", "share_of_atoms": 0.35, "formation_energy_eV_per_atom": -2.248}, {"formula": "Fe", "share_of_atoms": 0.05}], "energy_above_that_mixture_meV_per_atom": 132}, "structure": {"cell": {"a": 5.355, "b": 5.398, "c": 5.579, "alpha": 117.89, "beta": 90.5, "gamma": 119.87}, "sites": [["Fe", "1a", 0, 0, 0], ["Pa", "1a", 0.5086, 0.0005, 0.4948], ["V", "1a", 0.2124, 0.4184, 0.6219], ["V", "1a", 0.7142, 0.4165, 0.1209], ["O", "1a", 0.0939, 0.5123, 0.3438], ["O", "1a", 0.3284, 0.2497, 0.818], ["O", "1a", 0.4158, 0.2562, 0.3328], ["O", "1a", 0.6022, 0.9101, 0.8313], ["O", "1a", 0.8374, 0.9156, 0.3356], ["O", "1a", 0.9433, 0.5163, 0.8267]], "relaxed_in": "r²SCAN+U (U = 2.5 eV on Fe and 1 eV on V)", "before_relaxation": {"source": "a calculated one from the Alexandria database", "space_group": "P1", "cell": {"a": 5.446, "b": 5.468, "c": 5.672, "alpha": 117.48, "beta": 90.8, "gamma": 119.75}, "sites": [["Fe", "1a", 0, 0, 0], ["Pa", "1a", 0.5097, 0.006, 0.5025], ["V", "1a", 0.2084, 0.4158, 0.6173], ["V", "1a", 0.7138, 0.421, 0.1231], ["O", "1a", 0.1016, 0.5158, 0.3377], ["O", "1a", 0.3219, 0.2416, 0.8127], ["O", "1a", 0.4075, 0.2427, 0.3277], ["O", "1a", 0.6021, 0.9105, 0.8265], ["O", "1a", 0.8259, 0.9173, 0.3308], ["O", "1a", 0.9335, 0.5116, 0.8162]]}}, "notes_on_the_results": {"notes": ["Through its 6 O, Fe shares a face with 1 V, edges with 3 V, and corners with 6 Pa and 3 V. Through its 6 O, Pa shares a face with 1 V, edges with 3 V, and corners with 6 Fe and 3 V. Through its 6 O, V1 shares a face with 1 Fe, edges with 3 Pa, and corners with 3 Fe and 6 V (V–O–V 136 to 141°). Through its 6 O, V2 shares a face with 1 Pa, edges with 3 Fe, and corners with 3 Pa and 6 V (V–O–V 136 to 141°).", "The lowest calculated mixture of competing phases rests on the fitted energy of Fe, with which that metal's compounds are usually off by 0.1 eV for each of its atoms, and seldom by over 0.3. Alloys and other metal-rich compounds of Fe are left out in r²SCAN+U, and one of them might lower the mixture.", "Occupations of the d shells' natural orbitals, out of 1 for each spin, with U = 2.5 eV on Fe and 1 eV on V: Fe, majority 1.00 × 2, 0.99 × 3 and minority 0.97, 0.12, 0.08, 0.05, 0.04; V1, majority 0.96 × 2, 0.28, 0.22, 0.19 and minority 0.23, 0.20, 0.11, 0.08 × 2; V2, majority 0.94, 0.92, 0.86, 0.17 × 2 and minority 0.15, 0.14, 0.05 × 3.", "The electrons with a U may settle in several states, and this is the lowest that a search found in this cell."]}, "run_times": {"relaxation_and_ground_state": ["The learned potential PET-OMat, first guess at the structure, which DFT may not use (10 atoms): 7 s on 4 vCPUs (AMD EPYC).", "r²SCAN+U single point, 6 runs: from 31 s (20 atoms, 24 k-points, spin-polarised, light settings) to 4.2 min (10 atoms, 100 k-points, spin-polarised) on 4 vCPUs (Intel Xeon), summing to 12 min.", "r²SCAN+U single point, 37 runs (spin-polarised): from 27 s (20 atoms, 90 k-points, light settings) to 3.8 min (20 atoms, 196 k-points) on 16 vCPUs (Intel Xeon), summing to 35 min.", "r²SCAN+U search for the lowest filling of the orbitals, 3 runs (spin-polarised, light settings): from 39 s (20 atoms, 12 k-points) to 1.9 min (10 atoms, 3×3×3 k-mesh) on 4 vCPUs (Intel Xeon), summing to 4.4 min.", "r²SCAN+U relaxation, 6 runs (spin-polarised): from 3.9 min (10 atoms, 7×7×7 k-mesh, 2 steps) to 16 min (20 atoms, 90 k-points, 8 steps) on 16 vCPUs (Intel Xeon), summing to 58 min.", "r²SCAN+U single point with band energies, 3 runs (20 atoms, spin-polarised): from 54 s (60 k-points, bands at 16 k-points) to 8.0 min (196 k-points, bands at 285 k-points) on 16 vCPUs (Intel Xeon), summing to 11 min.", "r²SCAN+U+SOC single point with band energies (20 atoms, 60 k-points, bands at 16 k-points): 4.8 min on 16 vCPUs (Intel Xeon).", "Together these used 30 vCPU-hours."]}}